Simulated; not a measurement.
{"formula": "CoSb3", "space_group": "Im-3", "property": "the electronic and static permittivities, Born charges and optical vibrations at Γ", "method": {"name": "a repeat of the dielectric response, starting from the crystal as relaxed in r²SCAN", "program": "VASP 6.6.1; our DFT code", "as_run": ["The electronic permittivity wasn't repeated. In r²SCAN the least direct gap is only 0.43 eV, and under 1 eV VASP's response needs more k-points than we give it time for. The ions' part of the permittivity wasn't repeated. The response to a field didn't converge with the k-points."], "the_first_calculation_in_general": "Perturbation theory gives the electronic permittivity and, except in most magnets, the Born charges. Where it can't take the ground state's functional, another stands in. Harmonic vibrations give the ions' part. Against measurements, r²SCAN's electronic permittivity was typically 5% off (HSE06's 2%), at worst 31% high or 66% low, and the top frequency 3%. Across 120 crystals, r²SCAN's static permittivity was typically 4% off below 20, and 21% above. Our DFT code gives the electrons' response and force constants. A repeat uses VASP. Our own scripts take slopes where runs give only forces or Berry phases, impose symmetry and sum rules, find the modes, and apply Gonze and Lee's formulas."}, "caution": "Some of these results are doubtful; see the notes after them.", "values": {"lowest_optical_vibration_at_Γ_in_cm⁻¹": 82, "highest_vibration_at_Γ_without_the_longitudinal_shift_in_cm⁻¹": 269}, "structure": {"cell": {"a": 9.056}, "sites": [["Co", "8c", 0.25, 0.25, 0.25], ["Sb", "24g", 0, 0.1586, 0.334]], "relaxed_in": "r²SCAN", "starting_structure": "a measured one from the Crystallography Open Database"}, "notes_on_the_results": {"notes": ["The electronic permittivity wasn't repeated. In r²SCAN the least direct gap is only 0.43 eV, and under 1 eV VASP's response needs more k-points than we give it time for. The ions' part of the permittivity wasn't repeated. The response to a field didn't converge with the k-points.", "The Born charges weren't repeated either, so only the lowest and highest transverse frequencies count as repeated.", "VASP calculated the vibrations at Γ from displacements in r²SCAN, for the crystal as our DFT code relaxed it.", "Optical vibrations at Γ run from 82 to 269 cm⁻¹, and number 45. The lowest one's kinetic energy is 99% Sb, and the highest one's 86% Co and 14% Sb. In a polar crystal these are the transverse frequencies."]}, "run_times": {"this_calculation": ["Our DFT code, r²SCAN DFPT Γ-point phonons with their ground state (16 atoms, 5×5×5 k-mesh): 17 min on 16 vCPUs (AMD EPYC)."]}}